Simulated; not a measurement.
{"material": "amorphous Hf₀.₇Ga₀.₃O₁.₈₅ on monolayer MoS₂", "family": "amorphous insulators on monolayer channels", "design": {"channel": "MoS2", "host": "Hf", "guest": "Ga", "share": 0.3, "nitrogen": 0}, "what": "one periodic stack of amorphous Hf₀.₇Ga₀.₃O₁.₈₅ and monolayer MoS₂, with two interfaces", "formula": "Ga12Hf28Mo12H8O78S24", "method": "A stack is periodic, with one perfect trigonal prismatic sheet of 12 formula units between the two faces of a film of the insulator. The film was melted and quenched alone by the learned potential PET-MAD, with every mass set to 25 u, and four hydrogens on each face, which extra anions balance (two H₂O in an oxide). Restraints kept it within 21 Å, the anions apart, and each hydrogen on an anion near its face. That potential, with D3's dispersion, laid the sheet on the film and set the stack's height. Then r²SCAN+rVV10 relaxed its atoms for up to about eight steps at Γ, and r²SCAN at one other k-point lined up the sheet and the film's middle by the potentials at their atoms. The insulator's edges are medians over 6 cells of the glass alone, which PET-MAD quenched and r²SCAN relaxed. They are from PBE0 with 1/ε∞ of exact exchange, in one snapshot of PET-MAD's zero-point and 300 K vibrations. The sheet is cut from the 2H crystal, as r²SCAN+rVV10 relaxes that. Its edges are the free sheet's in HSE06, each moved as spin–orbit coupling moves r²SCAN's. The code is our DFT code, but for the crystal, the spin–orbit shifts and the glass's ε∞, which are VASP's.", "check_against_measurements": {"summary": "This method failed its check, against 20 barriers for holes by photoemission on MoS₂ and WS₂ of one or more layers. A change of insulator was 1.31 eV off (root mean square), where 0.5 was allowed and predicting no change gives 1.28. The values were 1.0 eV off, and the worst, one each of TiO₂ and ZnO, 2.5 eV. Three changes of channel on silica were 0.95 eV off, against 0.57. Six conduction edges by internal photoemission were from 0.4 eV too low to 1.4 eV too high. These figures are from before hydrogen was tethered to the anions in the melt. The channel's gap, which the barrier for electrons subtracts, is unchecked, as are the density, the permittivity and the bonds.", "properties": {}}, "caveats": ["The barriers rest on the dipoles of the film's faces, which the potential and the assumed amount of hydrogen set, and the standard errors leave that out. The potential feels no long-range field, and nothing keeps a film unpolarised. So a stack's barriers are for the film's middle, between faces whose own can differ by 2 eV. An insulator that is grown on a sheet may meet it quite differently, and its screening of the sheet's gap isn't included.", "A stack has a gap if r²SCAN gives it over 0.3 eV at its one k-point. The others are averaged in, and the mean is unsound if they are the majority.", "By our own rule, a cell is partly crystallised if its cations' strongest Bragg peak is over half a perfect crystal's. Glassy ones have 0.15 to 0.4 of it, and some lie between.", "The hybrid's gaps of these glasses can miss those of real films by about 2 eV either way. Silica's is 9.9 eV against a measured 8.9 (Afanas'ev and Stesmans, 2000).", "The quick quench leaves defects in some films, such as molecules of water, or silicon with under four anions."], "against_photoemission": "This very pair wasn't compared. In the check's HfO₂ on multilayer MoS₂, the barrier for holes is 0.19 eV above the median of 2 series of measurements (whose values span 0.2 eV). This design may miss by another amount.", "this_stack": {"electron_barrier_ev": 1.644, "hole_barrier_ev": 2.235, "r2scan_gap_at_one_k_point_ev": 2.126}, "mean_of_all_stacks": {"electron_barrier_ev": 1.877, "hole_barrier_ev": 2.002, "percent_with_a_gap": 100.0}, "partly_crystallised": false, "strongest_bragg_peak_of_the_cations": 0.335, "closest_pair_across_without_hydrogen": {"atoms": "S–O", "angstrom": 2.94}, "hydrogens_on_no_anion": 0, "oxygens_with_two_or_more_hydrogens": 1, "quench_ps": 14.7, "structure_from_learned_potential": {"lattice_angstrom": [[11.0, 0.0, 0.0], [-5.5, 9.526, 0.0], [0.0, 0.0, 25.407]], "sites_fractional": [["Mo", 0.1641, 0.6679, 0.0591], ["S", 0.8325, 0.3352, 0.9984], ["S", 0.8313, 0.3356, 0.1209], ["Mo", 0.3312, 0.0026, 0.0594], ["S", 0.9976, 0.6689, 0.9982], ["S", 0.9961, 0.6676, 0.1196], ["Mo", 0.1643, 0.1687, 0.0603], ["S", 0.8308, 0.8359, 0.9987], ["S", 0.832, 0.8364, 0.1212], ["Mo", 0.331, 0.5019, 0.0602], ["S", 0.9984, 0.1687, 0.9991], ["S", 0.9978, 0.1689, 0.1213], ["Mo", 0.4984, 0.8359, 0.0599], ["S", 0.1646, 0.5008, 0.9987], ["S", 0.164, 0.5025, 0.1211], ["Mo", 0.4978, 0.3359, 0.0595], ["S", 0.1645, 0.0032, 0.9986], ["S", 0.165, 0.002, 0.1211], ["Mo", 0.665, 0.6694, 0.0601], ["S", 0.3301, 0.3353, 0.9989], ["S", 0.3316, 0.3354, 0.1213], ["Mo", 0.8319, 0.0026, 0.0601], ["S", 0.4977, 0.6691, 0.9993], ["S", 0.4981, 0.6695, 0.1214], ["Mo", 0.6654, 0.1695, 0.0595], ["S", 0.3318, 0.8356, 0.9983], ["S", 0.3306, 0.8353, 0.1201], ["Mo", 0.8313, 0.5009, 0.0594], ["S", 0.4983, 0.1695, 0.9982], ["S", 0.4986, 0.1705, 0.12], ["Mo", 0.9978, 0.836, 0.0596], ["S", 0.6659, 0.5029, 0.9992], ["S", 0.6651, 0.502, 0.1207], ["Mo", 0.9979, 0.3348, 0.06], ["S", 0.6655, 0.002, 0.9986], ["S", 0.6649, 0.0033, 0.121], ["Ga", 0.0578, 0.1744, 0.6811], ["Ga", 0.0944, 0.6978, 0.2876], ["Hf", 0.4992, 0.079, 0.2896], ["O", 0.2611, 0.069, 0.7256], ["O", 0.6857, 0.0804, 0.476], ["O", 0.0104, 0.504, 0.2866], ["O", 0.7307, 0.5699, 0.4263], ["O", 0.5486, 0.7458, 0.8212], ["O", 0.0945, 0.6987, 0.6942], ["Hf", 0.9373, 0.902, 0.5725], ["O", 0.686, 0.7851, 0.7206], ["O", 0.0333, 0.0046, 0.6534], ["O", 0.2322, 0.4527, 0.5511], ["O", 0.5069, 0.5255, 0.899], ["O", 0.86, 0.8395, 0.4025], ["Ga", 0.5601, 0.5652, 0.4125], ["Hf", 0.8052, 0.7381, 0.3307], ["O", 0.1516, 0.5009, 0.6838], ["O", 0.2733, 0.5837, 0.4005], ["O", 0.0799, 0.4021, 0.463], ["O", 0.6559, 0.4662, 0.6244], ["O", 0.3194, 0.9176, 0.6613], ["O", 0.2591, 0.7009, 0.4992], ["O", 0.4413, 0.553, 0.4686], ["O", 0.6373, 0.5289, 0.7214], ["Hf", 0.4063, 0.6503, 0.5294], ["Ga", 0.8175, 0.6379, 0.7576], ["Hf", 0.358, 0.3009, 0.7375], ["O", 0.2482, 0.0999, 0.4047], ["O", 0.9329, 0.1229, 0.4721], ["O", 0.5366, 0.2735, 0.3101], ["O", 0.9839, 0.2111, 0.2841], ["O", 0.3486, 0.9585, 0.5436], ["Ga", 0.8552, 0.8963, 0.6901], ["Hf", 0.4226, 0.7586, 0.3581], ["O", 0.1074, 0.0674, 0.5415], ["O", 0.1209, 0.8979, 0.4635], ["O", 0.3101, 0.0403, 0.3204], ["Hf", 0.1237, 0.8937, 0.681], ["O", 0.4254, 0.0152, 0.2202], ["Hf", 0.9197, 0.7236, 0.4574], ["Hf", 0.4363, 0.0472, 0.7252], ["O", 0.6539, 0.4397, 0.5191], ["Hf", 0.8226, 0.4131, 0.5521], ["Hf", 0.8761, 0.2573, 0.4327], ["O", 0.8007, 0.8852, 0.2882], ["O", 0.5611, 0.9398, 0.3169], ["O", 0.3664, 0.8308, 0.7502], ["O", 0.3629, 0.8881, 0.4105], ["O", 0.3942, 0.4062, 0.6701], ["O", 0.5593, 0.8357, 0.4287], ["O", 0.9435, 0.8123, 0.728], ["Hf", 0.3516, 0.2399, 0.3433], ["Hf", 0.7199, 0.0718, 0.5603], ["O", 0.6385, 0.0023, 0.6304], ["O", 0.0456, 0.67, 0.4134], ["O", 0.0788, 0.8375, 0.6014], ["O", 0.8322, 0.8239, 0.504], ["O", 0.5493, 0.8592, 0.5338], ["Hf", 0.6649, 0.3665, 0.6902], ["Hf", 0.5486, 0.8238, 0.755], ["Hf", 0.1925, 0.8947, 0.3793], ["O", 0.7231, 0.198, 0.2802], ["O", 0.3236, 0.5861, 0.2982], ["Ga", 0.1399, 0.5909, 0.4415], ["O", 0.2541, 0.7746, 0.3295], ["Hf", 0.2851, 0.7226, 0.6824], ["O", 0.1101, 0.2732, 0.6204], ["Ga", 0.4569, 0.1157, 0.5881], ["O", 0.4412, 0.6697, 0.6894], ["Hf", 0.2676, 0.4663, 0.6292], ["O", 0.1476, 0.7886, 0.2252], ["O", 0.5859, 0.6723, 0.3549], ["O", 0.8757, 0.0748, 0.7041], ["O", 0.6216, 0.0366, 0.7414], ["Ga", 0.5244, 0.4139, 0.5687], ["O", 0.6465, 0.212, 0.5659], ["O", 0.7587, 0.6324, 0.8228], ["Hf", 0.1255, 0.3896, 0.3151], ["O", 0.2208, 0.3294, 0.3704], ["O", 0.2309, 0.2708, 0.4818], ["O", 0.4202, 0.0486, 0.8166], ["Hf", 0.2611, 0.1043, 0.4862], ["O", 0.3874, 0.2299, 0.5634], ["Hf", 0.0668, 0.237, 0.5354], ["O", 0.5164, 0.1699, 0.6583], ["Hf", 0.472, 0.9519, 0.476], ["O", 0.2762, 0.3086, 0.2804], ["O", 0.8529, 0.502, 0.7283], ["O", 0.4708, 0.1465, 0.4678], ["O", 0.8995, 0.2777, 0.5515], ["Ga", 0.9791, 0.498, 0.6775], ["Ga", 0.5872, 0.6054, 0.8373], ["Ga", 0.7414, 0.1165, 0.6832], ["O", 0.2923, 0.6775, 0.6027], ["O", 0.8842, 0.0489, 0.5763], ["Hf", 0.6272, 0.3427, 0.4454], ["O", 0.9636, 0.6356, 0.5205], ["O", 0.5249, 0.257, 0.7492], ["O", 0.7784, 0.5503, 0.3092], ["O", 0.1642, 0.2528, 0.7378], ["Hf", 0.5971, 0.6229, 0.6625], ["O", 0.4795, 0.3705, 0.4037], ["O", 0.0205, 0.7988, 0.3279], ["O", 0.4859, 0.5651, 0.5873], ["Hf", 0.8045, 0.386, 0.3192], ["Hf", 0.7708, 0.9347, 0.4436], ["Ga", 0.2526, 0.4106, 0.4356], ["O", 0.8248, 0.3852, 0.4743], ["O", 0.7792, 0.7774, 0.6285], ["O", 0.7149, 0.2836, 0.3887], ["Hf", 0.7948, 0.0581, 0.3051], ["O", 0.814, 0.306, 0.6707], ["O", 0.8123, 0.072, 0.3825], ["O", 0.9674, 0.3631, 0.3664], ["Hf", 0.144, 0.7208, 0.5638], ["O", 0.989, 0.5384, 0.6043], ["O", 0.4193, 0.4374, 0.7994], ["H", 0.3881, 0.561, 0.2828], ["H", 0.2717, 0.2767, 0.2448], ["H", 0.115, 0.7217, 0.1969], ["H", 0.327, 0.9395, 0.218], ["H", 0.3544, 0.4145, 0.8284], ["H", 0.4051, 0.9725, 0.8396], ["H", 0.5631, 0.4947, 0.9174], ["H", 0.4919, 0.1349, 0.8321]]}, "structure_after_r2scan": {"lattice_angstrom": [[11.0, 0.0, 0.0], [-5.5, 9.526, 0.0], [0.0, 0.0, 25.407]], "sites_fractional": [["Mo", 0.1511, 0.6738, 0.061], ["S", 0.8178, 0.3402, 0.0004], ["S", 0.8176, 0.3404, 0.1236], ["Mo", 0.3179, 0.0077, 0.0615], ["S", 0.9836, 0.6738, 0.0], ["S", 0.9834, 0.6734, 0.122], ["Mo", 0.151, 0.174, 0.0621], ["S", 0.8172, 0.8411, 0.0003], ["S", 0.818, 0.841, 0.1235], ["Mo", 0.3179, 0.5079, 0.0619], ["S", 0.9844, 0.174, 0.0006], ["S", 0.9844, 0.1742, 0.1236], ["Mo", 0.4847, 0.8409, 0.0618], ["S", 0.1512, 0.5067, 0.0002], ["S", 0.1512, 0.5083, 0.1234], ["Mo", 0.484, 0.3408, 0.0616], ["S", 0.151, 0.008, 0.0002], ["S", 0.1515, 0.0072, 0.1234], ["Mo", 0.6511, 0.6746, 0.062], ["S", 0.317, 0.3408, 0.0005], ["S", 0.3178, 0.3409, 0.1235], ["Mo", 0.8177, 0.0075, 0.0621], ["S", 0.4846, 0.6746, 0.0005], ["S", 0.4846, 0.6745, 0.1236], ["Mo", 0.651, 0.1743, 0.0619], ["S", 0.3185, 0.8411, 0.9998], ["S", 0.3174, 0.8399, 0.122], ["Mo", 0.8174, 0.5063, 0.0618], ["S", 0.4848, 0.1745, 0.0001], ["S", 0.4841, 0.1751, 0.1228], ["Mo", 0.9842, 0.8413, 0.0616], ["S", 0.6519, 0.5077, 0.0011], ["S", 0.6508, 0.507, 0.1234], ["Mo", 0.9845, 0.3407, 0.062], ["S", 0.6513, 0.0077, 0.0005], ["S", 0.6508, 0.0076, 0.1236], ["Ga", 0.0619, 0.1746, 0.6803], ["Ga", 0.0985, 0.6947, 0.2876], ["Hf", 0.5043, 0.0777, 0.2899], ["O", 0.2654, 0.0687, 0.7241], ["O", 0.6904, 0.0783, 0.4754], ["O", 0.0171, 0.5009, 0.2862], ["O", 0.7341, 0.5663, 0.4253], ["O", 0.5474, 0.7413, 0.8188], ["O", 0.0999, 0.6992, 0.6927], ["Hf", 0.942, 0.9021, 0.5715], ["O", 0.6901, 0.7852, 0.7195], ["O", 0.0378, 0.0052, 0.6527], ["O", 0.2375, 0.4524, 0.5505], ["O", 0.5099, 0.5293, 0.8987], ["O", 0.865, 0.836, 0.4019], ["Ga", 0.5632, 0.5618, 0.412], ["Hf", 0.8092, 0.7347, 0.3304], ["O", 0.1562, 0.5003, 0.6831], ["O", 0.2784, 0.5814, 0.4008], ["O", 0.0837, 0.3984, 0.4631], ["O", 0.6598, 0.4661, 0.6235], ["O", 0.3252, 0.9181, 0.6595], ["O", 0.2639, 0.6991, 0.498], ["O", 0.4461, 0.5501, 0.4686], ["O", 0.643, 0.5297, 0.7205], ["Hf", 0.4118, 0.6498, 0.5284], ["Ga", 0.8222, 0.6383, 0.7568], ["Hf", 0.3603, 0.2981, 0.7369], ["O", 0.2502, 0.0964, 0.4044], ["O", 0.9368, 0.12, 0.472], ["O", 0.5382, 0.2711, 0.3098], ["O", 0.9875, 0.208, 0.2847], ["O", 0.3508, 0.9558, 0.5429], ["Ga", 0.8594, 0.8962, 0.6889], ["Hf", 0.4274, 0.7568, 0.358], ["O", 0.112, 0.067, 0.5409], ["O", 0.1248, 0.894, 0.4638], ["O", 0.315, 0.0373, 0.3205], ["Hf", 0.128, 0.8934, 0.6794], ["O", 0.4324, 0.0122, 0.2203], ["Hf", 0.9233, 0.7199, 0.4566], ["Hf", 0.4408, 0.0473, 0.7242], ["O", 0.6578, 0.4378, 0.5183], ["Hf", 0.8275, 0.4112, 0.5517], ["Hf", 0.8796, 0.2542, 0.4326], ["O", 0.8051, 0.8816, 0.288], ["O", 0.566, 0.9381, 0.3177], ["O", 0.3701, 0.831, 0.7486], ["O", 0.3682, 0.8864, 0.4097], ["O", 0.3989, 0.4052, 0.6699], ["O", 0.5636, 0.8327, 0.4293], ["O", 0.9474, 0.8111, 0.7261], ["Hf", 0.3542, 0.2365, 0.3426], ["Hf", 0.7237, 0.0693, 0.5597], ["O", 0.6436, 0.0002, 0.6301], ["O", 0.0483, 0.6656, 0.4128], ["O", 0.0825, 0.8369, 0.6003], ["O", 0.838, 0.8218, 0.5033], ["O", 0.5528, 0.859, 0.5342], ["Hf", 0.6695, 0.367, 0.6894], ["Hf", 0.5516, 0.8229, 0.7533], ["Hf", 0.1975, 0.8927, 0.3789], ["O", 0.7275, 0.1957, 0.2805], ["O", 0.3304, 0.5838, 0.2987], ["Ga", 0.1424, 0.5863, 0.4407], ["O", 0.2582, 0.7709, 0.329], ["Hf", 0.2899, 0.7231, 0.6809], ["O", 0.1161, 0.2729, 0.6197], ["Ga", 0.4609, 0.1127, 0.5878], ["O", 0.4447, 0.6683, 0.6882], ["Hf", 0.2728, 0.4665, 0.6285], ["O", 0.1542, 0.7898, 0.2262], ["O", 0.59, 0.6698, 0.3548], ["O", 0.8802, 0.0745, 0.7034], ["O", 0.6254, 0.0367, 0.7401], ["Ga", 0.5282, 0.4119, 0.5679], ["O", 0.6502, 0.2091, 0.5652], ["O", 0.7605, 0.6336, 0.8216], ["Hf", 0.1307, 0.3872, 0.3144], ["O", 0.2235, 0.3265, 0.3702], ["O", 0.2356, 0.2693, 0.4813], ["O", 0.4201, 0.0447, 0.8152], ["Hf", 0.2647, 0.1021, 0.4856], ["O", 0.3923, 0.2275, 0.563], ["Hf", 0.0719, 0.237, 0.5348], ["O", 0.5217, 0.1705, 0.6576], ["Hf", 0.4764, 0.9506, 0.4752], ["O", 0.2795, 0.3071, 0.2799], ["O", 0.8582, 0.5027, 0.7274], ["O", 0.4747, 0.1436, 0.4669], ["O", 0.904, 0.2766, 0.5505], ["Ga", 0.9843, 0.4987, 0.6769], ["Ga", 0.5879, 0.6027, 0.836], ["Ga", 0.7461, 0.1168, 0.6826], ["O", 0.2962, 0.6775, 0.6014], ["O", 0.8888, 0.0483, 0.5762], ["Hf", 0.6311, 0.3398, 0.4446], ["O", 0.9683, 0.6329, 0.5197], ["O", 0.5295, 0.2571, 0.7482], ["O", 0.7858, 0.5476, 0.3095], ["O", 0.168, 0.2525, 0.737], ["Hf", 0.6021, 0.6226, 0.6615], ["O", 0.4821, 0.3668, 0.4034], ["O", 0.0249, 0.796, 0.3285], ["O", 0.4905, 0.5645, 0.5867], ["Hf", 0.8127, 0.3836, 0.3192], ["Hf", 0.7768, 0.9325, 0.4426], ["Ga", 0.2569, 0.4086, 0.4351], ["O", 0.828, 0.3827, 0.4738], ["O", 0.7838, 0.7768, 0.6275], ["O", 0.7181, 0.2793, 0.3883], ["Hf", 0.7982, 0.0544, 0.3045], ["O", 0.8179, 0.3063, 0.6699], ["O", 0.8168, 0.0691, 0.3819], ["O", 0.973, 0.3624, 0.3666], ["Hf", 0.1495, 0.7221, 0.562], ["O", 0.9929, 0.538, 0.6038], ["O", 0.4213, 0.4342, 0.7993], ["H", 0.3966, 0.5603, 0.2836], ["H", 0.2767, 0.2775, 0.244], ["H", 0.0934, 0.7393, 0.1972], ["H", 0.3345, 0.9351, 0.2177], ["H", 0.3539, 0.4133, 0.8273], ["H", 0.3967, 0.9636, 0.8367], ["H", 0.5661, 0.5, 0.918], ["H", 0.4886, 0.1277, 0.8335]]}, "definitions": "The barrier for holes is the channel's valence edge less the insulator's, and that for electrons is the insulator's conduction edge less the channel's. By our own rule, the glass's valence edge passes over one filled level for every 20 anions, which in oxides usually puts it 0.2 to 0.7 eV under the highest, and with nitrogen can put it further. Its conduction edge passes over up to as many empty levels that are spread over fewer than ten atoms.", "run_times": ["r²SCAN and HSE06 on the channel in our DFT code, 2 runs (3 to 12 atoms): 8 to 30 s each on 16 vCPUs (AMD EPYC, Intel Xeon).", "melt, quench and vibrations of the glass with PET-MAD, 6 runs (114 atoms): 1,248 to 3,515 s each on 4 vCPUs (AMD EPYC, Intel Xeon).", "r²SCAN relaxation of the glass in our DFT code, 6 runs (114 atoms): 141 to 385 s each on 16 vCPUs (AMD EPYC).", "levels of the glass in our DFT code, once with HSE06 and twice with dielectric-dependent PBE0, 6 runs (114 atoms): 635 to 1,113 s each on 16 vCPUs (AMD EPYC, Intel Xeon).", "melt and quench of the film with PET-MAD, 16 runs (126 atoms): 1,435 to 2,856 s each on 4 vCPUs (AMD EPYC, Intel Xeon).", "relaxation of the sheet on the film with PET-MAD and D3, 16 runs (162 atoms): 470 to 765 s each on 4 vCPUs (AMD EPYC).", "r²SCAN+rVV10 relaxation of the stack in our DFT code, 16 runs (162 atoms): 79 to 251 s each on 16 vCPUs (AMD EPYC, Intel Xeon)."]}